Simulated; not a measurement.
{"formula": "CaBi2RuO8", "space_group": "P2/m", "property": "magnetic moments under pressure", "method": {"name": "r²SCAN, from cells of slightly less and more volume with the shape and atoms relaxed, at 0 K", "program": "dft", "known_error": "In our tests of r²SCAN on three strongly magnetic metals, the net moment's fall with pressure was within 12% of the measured one in two of them, but three times too small in YFe₂, and in 29 crystals whose d ln m/d ln V was 1 or more, another meta-GGA found no magnetic order in half, and typically differed by a factor of two in the rest."}, "notes": ["The values leave out spin–orbit coupling.", "The remaining notes are on the crystal's structure and ground state.", "Without a U, r²SCAN can turn an insulating oxide or halide with moments into a metal.", "The magnetic orders were compared without spin–orbit coupling, which is strong on Ru, and can change which is lowest.", "r²SCAN can give a metal moments that are too large, or that the real one lacks, and can choose the wrong order."], "values": {"log_moment_slope_with_log_volume": 1.09, "hydrostatic_bulk_modulus_GPa": 131}, "structure": {"cell": {"a": 4.887, "b": 6.739, "c": 4.892, "beta": 91.77}, "sites": [["Ca", "1a", 0, 0, 0], ["Bi", "2l", 0.5, 0.2537, 0.5], ["Ru", "1b", 0, 0.5, 0], ["O", "2m", 0.3157, 0, 0.6806], ["O", "2n", 0.2836, 0.5, 0.7112], ["O", "4o", 0.1905, 0.2832, 0.1867]], "relaxed_in": "r²SCAN", "starting_structure": "a calculated one from the Alexandria database"}, "ground_state": {"method": "r²SCAN", "program": "dft", "energy_above_hull_meV_per_atom": 94, "magnetic_order": "antiferromagnetic"}, "notes_on_the_results": {"notes": ["With 2% less and more volume (steps of 0.02 in ln V), and the shape and atoms relaxed, in the same magnetic order, the pressure changes by +2.72 and −2.52 GPa, which is a bulk modulus of 131 GPa. Each 1% of volume changes a by 0.44%, b by 0.18% and c by 0.38%, and the angles too.", "The integral of the spin density's size, which is 0.23 μB per atom, changes by −2.40% when squeezed and by +1.97% when stretched, so d ln m/d ln V is 1.09.", "The remaining notes are on the crystal's structure and ground state.", "The crystal's structure is within 0.1 Å of space group Cmmm."]}, "run_times": {"this_property": ["r²SCAN relaxation in a fixed cell, 9 runs (24 atoms, 120 k-points, spin-polarised): from 27 s (2 steps) to 43 s (4 steps) on 16 vCPUs (AMD EPYC), summing to 5.3 min."]}}